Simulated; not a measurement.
{"formula": "Y2CoRhZn", "space_group": "Imm2", "property": "plasma frequency and Fermi velocity", "method": {"name": "r²SCAN", "program": "The DFT code and BoltzTraP2 26.3.1", "known_error": "In our tests on 28 metals, its plasma frequencies missed the measured ones by 13% in the median and were mostly too high, most of all in the magnets Fe and FeSn, at 1.7 and 2.6 times the measured."}, "notes": ["BoltzTraP2 interpolated the bands from 2186 irreducible k-points. The sums over the Fermi surface are at 300 K, without spin–orbit coupling, averaged over magnetic domains. The plasma frequency is Drude's, unscreened. All electrons are taken to have one mean free path λ, which isn't calculated. Correlations that make electrons heavier are left out.", "These are the figures of the magnetic order that is given, and can change much with that order.", "The remaining notes are on the crystal's structure and ground state.", "r²SCAN puts the magnetic metals Cr, Fe and Co too low in energy beside many of their compounds, so one that has been made can seem unstable, most of all where that element is among its competing phases.", "r²SCAN can give a metal moments that are too large, or that the real one lacks, and can choose the wrong order."], "values": {"plasma_frequency_eV": 2.38, "rms_fermi_velocity_1e5_m_per_s": 2.97, "resistivity_times_mean_free_path_1e-16_ohm_m2": 29.1, "lowest_plasma_frequency_eV": 2.23, "highest_plasma_frequency_eV": 2.59, "resistivity_times_mean_free_path_along_best_axis_1e-16_ohm_m2": 27.6, "resistivity_times_mean_free_path_along_worst_axis_1e-16_ohm_m2": 30.4}, "structure": {"cell": {"a": 4.2, "b": 8.245, "c": 5.555}, "sites": [["Y", "4d", 0, 0.2916, 0], ["Co", "2a", 0, 0, 0.2704], ["Rh", "2a", 0, 0, 0.7093], ["Zn", "2b", 0, 0.5, 0.5074]], "relaxed_in": "r²SCAN", "starting_structure": "a calculated one from the Open Quantum Materials Database"}, "ground_state": {"method": "r²SCAN", "program": "dft", "energy_above_hull_meV_per_atom": 54, "magnetic_order": "antiferromagnetic"}, "notes_on_the_results": {"notes": ["The plasma frequency is 2.59 eV along c, 2.32 along a and 2.23 along b, with a root mean square of 2.38. On their own k-mesh, these sums have 0.48 states per eV and atom at the Fermi level.", "The resistivity times λ is 27.6 × 10⁻¹⁶ Ω m² along c, 29.6 along b and 30.4 along a, with a harmonic mean of 29.1."]}, "run_times": {"this_property": ["r²SCAN single point with band energies, 10 runs (10 atoms, 432 k-points, spin-polarised): from 34 s (bands at 111 k-points) to 72 s (bands at 729 k-points) on 16 vCPUs (AMD EPYC), summing to 10 min.", "BoltzTraP2, band interpolation and Boltzmann transport, 4 runs (10 atoms, 10 bands): from 3 s (111 irreducible k-points) to 19 s (2,186 irreducible k-points) on 4 vCPUs (AMD EPYC), summing to 31 s.", "Together these used 2.7 vCPU-hours."]}}